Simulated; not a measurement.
{"formula": "MgV2O4", "space_group": "Cm", "property": "orbital make-up of the electronic states", "method": {"name": "r²SCAN+U (U = 1 eV on V), with Löwdin's projections of the states", "program": "our DFT code", "known_error": "In our tests on eleven compounds of Cr to Ni, VASP's U, which acts on other orbitals than our DFT code's, gave the d states 1 to 9 points more of the valence edge, in one made the lowest empty state another band's, and moved the d states' centre up by up to 0.4 eV and the anion's p down by up to 0.6 in the five where those were compared, while another choice of orbitals often changes a share by 10 to 60% of itself."}, "notes": ["Our DFT code projects the states on free atoms' orbitals, made orthogonal by Löwdin's method, and our own script averages over energy, so counts and shares are approximate.", "A shell's centre is the mean energy of the middle 80% of its filled states, over all its element's atoms, and its marks are the means around their 10% and 90% points. Its count includes its share of the bonds, so a formally empty shell has one too.", "What a shell has below the lowest energy that is counted, as in the 2s bands of N, O and F, is left out, so its count can be short.", "Energies are from the valence-band top, and states are counted down to −12 eV. A shell may have gaps between its marks, so its centre is a mean and needn't be a level. Weight in a distant band can pull a mark far out, and the centre too.", "The U lowers the filled states of the shell that it acts on and raises the empty ones, so these figures depend on its size.", "The shares of the highest filled and the lowest empty state are means over any states that are degenerate with them. Those within 0.3 eV can differ, since a flatter band nearby can outweigh that state.", "The rest of the states lies in shells that aren't named, such as most elements' outer s, or in no orbital, as between the atoms. Most metals' empty p shells aren't projected on, so their neighbours' counts and shares take in part of that weight.", "The remaining notes are on the crystal's structure and ground state.", "In our tests on oxides, the gap in r²SCAN with a U missed measured ones by 0.5 eV on average, and was about as often too wide as too narrow.", "r²SCAN+U can choose the wrong magnetic order, or give one to a crystal that really has none.", "With a U, an order of the d orbitals can distort a crystal far more than it really does."], "caution": "The crystal's structure or ground state is in some doubt; see the notes after the results.", "values": {"filled_shells": {"V 3d": {"electrons_per_atom": 3.1, "centre_eV": -2.58, "lower_mark_eV": -6.0, "upper_mark_eV": -0.3}, "O 2p": {"electrons_per_atom": 5.2, "centre_eV": -4.54, "lower_mark_eV": -6.2, "upper_mark_eV": -2.9}}, "shares_within_0.3_eV_of_the_valence_band_top_percent": {"V 3d": 77, "O 2p": 22, "the rest": 2}, "shares_within_0.3_eV_of_the_conduction_band_bottom_percent": {"V 3d": 88, "O 2p": 10, "the rest": 2}, "shares_of_the_highest_filled_state_percent": {"V 3d": 73, "O 2p": 26, "the rest": 2}, "shares_of_the_lowest_empty_state_percent": {"V 3d": 87, "O 2p": 11, "the rest": 3}}, "structure": {"cell": {"a": 10.288, "b": 5.924, "c": 5.953, "beta": 124.63}, "sites": [["Mg", "2a", 0, 0, 0], ["Mg", "2a", 0.3761, 0, 0.1272], ["V", "2a", 0.0006, 0, 0.4926], ["V", "2a", 0.6218, 0, 0.8655], ["V", "4b", 0.2474, 0.2461, 0.4946], ["O", "2a", 0.243, 0, 0.2673], ["O", "2a", 0.2435, 0, 0.7252], ["O", "2a", 0.7518, 0, 0.2578], ["O", "2a", 0.7535, 0, 0.73], ["O", "4b", 0.0106, 0.2313, 0.2664], ["O", "4b", 0.4907, 0.2645, 0.7328]], "relaxed_in": "r²SCAN+U (U = 1 eV on V)", "starting_structure": "a calculated one from the Alexandria database"}, "ground_state": {"method": "r²SCAN+U", "program": "our DFT code", "energy_above_hull_meV_per_atom": 38, "magnetic_order": "antiferromagnetic"}, "notes_on_the_results": {"notes": ["The remaining notes are on the crystal's structure and ground state.", "The crystal's structure is within 0.1 Å of space group R3m.", "The crystal's relaxation began in space group R3m with 14 atoms in the primitive cell, and didn't keep that symmetry.", "The crystal lies 38 meV per atom above another structure of this formula, one from the Materials Project in space group I4_1/a.", "The electrons with a U may settle in several states, and this is the lowest that a search found in this cell."]}, "run_times": {"this_property": ["Our DFT code, r²SCAN+U single point with density of states (28 atoms, 5×5×5 k-mesh, 11×11×11 k-mesh for the density of states, spin-polarised): 7.9 min on 16 vCPUs (AMD EPYC)."]}}